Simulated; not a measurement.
{"film": "hydrogenated amorphous silicon carbide (SiC:H) with 42% H", "guest": "Nb", "method": "Plane-wave PAW DFT in our DFT code, at Γ, in fixed periodic cells with one added atom of the guest. Many starts were proposed by a learned potential, and r²SCAN found every structure here, with a cutoff of 330 eV, coarse grids and a held total spin. Energies are single points at those structures, with a free spin and the program's search for lower electronic states, in r²SCAN, r²SCAN+rVV10 and PBEsol at 570 eV, and in HSE06 and DD-PBE0 at 510 eV. (The cutoffs are smooth, and the program's warnings quote their upper ends, 10% higher.) Another method may prefer another site, spin or path than r²SCAN's. DD-PBE0 is PBE0 with 1/ε∞ of exact exchange, here 0.24. A full shell with a wide gap was tested for a magnetic state only in r²SCAN. There is no spin–orbit coupling, and no thermal or zero-point term. A cell's highest filled and lowest empty Kohn–Sham levels are given where they lie at the guest, shifted for its images, which can put them outside the gap.", "cells": "The film is modelled by 5 periodic cells, with no surface, which were chosen from 12 for a low energy and a wide gap. Each was built from chosen groups, with no dangling bond, by Wooten, Winer and Weaire's bond switching on our own rough springs, at a chosen 1.95 g/cm³, so its chemistry is assumed, and a deposited film has more defects. The learned potential PET-MAD-S 1.6 then relaxed each, with or without a brief anneal, and kept whichever of 70 or more local disturbances lowered it, and r²SCAN+rVV10 relaxed it to zero stress. This record uses 3 of them.", "check_against_measurements": "We found no measured energy of solution or charge level to check these against. Ten ions' bonds in silica, two silicate glasses and As₂Se₃ were a mean of 3.7% from those in X-ray absorption, and mostly too long, which missed our mark of 3%. The measured ions have compensating charges nearby, which these lack, and six are in a glass of another composition.", "known_errors": "Cells scatter by a median 0.14 eV, and in 10 trials another seed's first search moved the stablest energy by a mean of 0.15 eV (each about 6% of a typical one), and at worst by 0.65 eV. In cells four times as large, 9 energies at charge +1 moved by a mean of 0.02 eV (about 1%), 16 at +2 by 0.10 eV (2%), and 10 at higher charges by 0.25 eV (5%), and at worst by 0.53 eV. About a tenth of charged sites have a potential that is centred away from the guest, and can be further off. VASP's r²SCAN, at the same structures, differed from 21 energies of solution by a mean of 0.04 eV (1.5%). A search twice as hard found a site over 0.1 eV lower for 16 of 81 charges, and ended that much higher for 3. Real films have rarer and deeper sites, and other defects, than a few small cells do, and their density may differ.", "film_alone": {"atoms_in_a_cell": {"Si": 40, "C": 44, "H": 60}, "density_g_per_cm3": 1.98, "r²SCAN_permittivity_at_Γ_as_a_median_of_three_cells": {"static": 5.76, "optical": 4.25}, "gap_at_Γ_eV": {"r²SCAN": 3.09, "r²SCAN+rVV10": 3.06, "PBEsol": 2.67, "HSE06": 3.7, "DD-PBE0": 4.37}}, "definitions": "An energy of solution is that of moving one atom from its own crystal (bcc Nb, relaxed in each semilocal method on a dense mesh), or from the vacuum, to the lowest site found in a cell. Any electrons go to or from the middle of that method's gap. A real contact sets another Fermi level, and each eV higher adds the charge × 1 eV, so a negative energy needn't mean that the metal dissolves. A charge is the whole cell's, and needn't be the guest's oxidation state. Its images are corrected by Kumagai and Oba's scheme. Charges from 0 to +3 were tried. A learned potential relaxed over 100 starts in a cell, in its voids and its bonds, and at each charge r²SCAN relaxed the lowest few and some others. The guest replaces no atom, so a slow reaction with the film could end lower. A charge has values only if r²SCAN leaves no loose electron, hole or spin in the film in at least half of the cells, though the film's own bonds may take up or give a pair of electrons. A level under 0 or over the gap lies in a band. Two of the film's atoms count as bonded up to 0.33 Å over their covalent radii's sum, unless both are Si, Ge, B or P and they share two or more N, O or C neighbours. A bond is listed as broken or made only if their distance also changes by over 0.5 Å, and a metal's contacts with metals, Si or Ge aren't listed.", "stablest_charge_at_mid-gap": {"r²SCAN": "0", "r²SCAN+rVV10": "0", "PBEsol": "0", "HSE06": "0", "DD-PBE0": "0"}, "its_mean_energy_of_solution_eV": {"from_its_crystal": {"r²SCAN": 2.33, "r²SCAN+rVV10": 2.23, "PBEsol": 2.33}, "from_the_free_atom": {"r²SCAN": -4.09, "r²SCAN+rVV10": -4.53, "PBEsol": -5.37, "HSE06": -3.76, "DD-PBE0": -3.78}}, "references'_moments_μB": {"the_free_atom": 5.0}, "mean_charge_levels_over_the_valence_edge_eV": {"r²SCAN": {"+3/+2": -0.87, "+2/+1": 0.01, "+1/0": 1.0}, "r²SCAN+rVV10": {"+3/+2": -0.87, "+2/+1": 0.01, "+1/0": 0.99}, "PBEsol": {"+3/+2": -0.72, "+2/+1": -0.06, "+1/0": 0.82}, "HSE06": {"+3/+2": -0.48, "+2/+1": 0.35, "+1/0": 1.45}, "DD-PBE0": {"+3/+2": -0.16, "+2/+1": 0.68, "+1/0": 1.78}}, "methods_agree_on": {"the_stablest_charge": true, "the_sign_from_its_crystal": true, "the_sign_from_the_free_atom": true}, "by_charge": {"0": {"mean_from_its_crystal_eV": {"r²SCAN": 2.33, "r²SCAN+rVV10": 2.23, "PBEsol": 2.33}, "mean_from_the_free_atom_eV": {"r²SCAN": -4.09, "r²SCAN+rVV10": -4.53, "PBEsol": -5.37, "HSE06": -3.76, "DD-PBE0": -3.78}, "r²SCAN_lowest_sites": {"cell 1": {"from_its_crystal_eV": 2.64, "film's_bonds_changed": {"broken": {"C–H": 1}}, "neighbours_Å": "H 1.77, H 1.82, H 1.85, C 2.42, C 2.53, Si 2.73", "cell's_moment_μB": 1.0, "guest's_Hirshfeld_moment_μB": 0.71, "highest_filled_level": {"over_the_film's_valence_edge_eV": 0.75, "share_on_the_guest": 0.45}, "lowest_empty_level": {"over_the_film's_valence_edge_eV": 2.12, "share_on_the_guest": 0.35}, "atoms_within_3.6_Å_of_the_guest_xyz": "H 1.32 -0.52 1.07; H 0.75 1.38 0.92; H 1.60 -0.59 -0.73; Si 0.88 -0.36 -2.22; C -0.40 -2.38 0.16; C -2.09 1.26 -0.67; H -1.89 1.70 0.32; Si -0.79 1.74 -1.94; Si 0.58 2.74 -0.22; H 2.80 0.48 0.69; Si -2.93 -0.44 -0.55; C -2.83 -1.32 1.18; Si -1.42 -2.60 1.67; H 0.39 -1.77 3.03; Si -1.74 -2.92 -1.03; C -2.51 -1.50 -2.08"}, "cell 2": {"film's_bonds_changed": {"broken": {"Si–C": 3, "Si–H": 1}, "made": {"Si–Si": 1, "Si–H": 1}}, "neighbours_Å": "H 2.06, C 2.15, C 2.15, C 2.26, Si 2.55", "cell's_moment_μB": 1.0, "guest's_Hirshfeld_moment_μB": 0.7, "highest_filled_level": {"over_the_film's_valence_edge_eV": 0.66, "share_on_the_guest": 0.53}, "lowest_empty_level": {"over_the_film's_valence_edge_eV": 2.04, "share_on_the_guest": 0.45}, "atoms_within_3.6_Å_of_the_guest_xyz": "H -0.51 0.62 1.90; C 1.18 1.79 0.12; C 1.20 -1.15 1.37; C -0.81 -0.49 -2.05; Si -2.55 -0.04 0.02; Si 2.25 1.09 -1.28; Si 0.19 -0.46 2.82; Si 0.86 -0.08 -2.75; Si 0.91 -2.74 0.32; H -1.34 -2.61 -0.74; Si -2.11 0.95 -2.03; Si 0.12 3.09 -0.80; Si 2.96 -0.44 1.30; C -1.01 -3.26 0.08; H -3.22 0.47 1.24; C 3.51 0.02 -0.45; H -3.32 -1.23 -0.42; H -2.08 -0.93 2.78"}, "cell 3": {"from_its_crystal_eV": 2.43, "film's_bonds_changed": {"broken": {"Si–C": 1}}, "neighbours_Å": "H 1.90, H 1.95, C 2.34, Si 2.39, H 2.40, C 2.58, Si 2.59", "cell's_moment_μB": 1.0, "guest's_Hirshfeld_moment_μB": 0.69, "highest_filled_level": {"over_the_film's_valence_edge_eV": 0.8, "share_on_the_guest": 0.34}, "lowest_empty_level": {"over_the_film's_valence_edge_eV": 2.05, "share_on_the_guest": 0.34}, "atoms_within_3.6_Å_of_the_guest_xyz": "H 1.06 -1.07 1.16; H -1.14 -1.51 0.47; C 0.14 1.52 1.78; Si 2.28 0.15 -0.71; H -0.15 -0.05 -2.40; Si 0.65 -0.09 2.43; C -1.14 2.27 -0.49; Si 0.91 2.29 -0.81; Si -1.68 1.72 1.40; Si -1.81 -1.10 1.91; H -2.43 -0.77 -1.36; C -0.72 0.69 -3.00; Si -2.08 1.56 -2.01; H 0.90 -3.15 -0.66; C -3.03 0.23 1.56; C -3.08 0.10 -1.49; H 2.88 0.03 -2.09; C -0.84 -0.54 3.46"}}}, "+1": {"mean_from_its_crystal_eV": {"r²SCAN": 2.87, "r²SCAN+rVV10": 2.77, "PBEsol": 2.85}, "mean_from_the_free_atom_eV": {"r²SCAN": -3.55, "r²SCAN+rVV10": -3.99, "PBEsol": -4.85, "HSE06": -3.36, "DD-PBE0": -3.38}, "r²SCAN_lowest_sites": {"cell 1": {"from_its_crystal_eV": 3.07, "charge_correction_in_that_eV": 0.26, "film's_bonds_changed": {"broken": {"C–H": 1}}, "neighbours_Å": "H 1.76, H 1.80, H 2.03, C 2.18, C 2.40, Si 2.72, C 2.88", "cell's_moment_μB": 0, "highest_filled_level": {"over_the_film's_valence_edge_eV": -0.13, "share_on_the_guest": 0.34}, "lowest_empty_level": {"over_the_film's_valence_edge_eV": 1.61, "share_on_the_guest": 0.39}, "atoms_within_3.6_Å_of_the_guest_xyz": "H 1.09 0.10 1.38; H 1.74 0.10 -0.46; H 0.81 1.80 0.48; C -0.05 -2.16 0.31; Si 1.17 -0.04 -2.09; C -1.73 1.56 -0.60; H -1.53 2.03 0.37; Si -2.67 -0.10 -0.49; Si -0.49 2.00 -1.95; C -2.41 -0.94 1.25; Si -1.40 -2.63 -0.94; Si -1.08 -2.31 1.82; C -2.15 -1.16 -1.98; H 3.09 0.71 0.75; Si 0.91 3.25 -0.08; H 0.71 -1.43 3.13; H 2.60 -1.88 -1.54; Si 1.43 -3.28 0.13; C 0.42 -1.29 -3.33"}, "cell 2": {"from_its_crystal_eV": 2.68, "charge_correction_in_that_eV": 0.27, "film's_bonds_changed": {"broken": {"Si–C": 1, "Si–H": 1}, "made": {"Si–H": 1}}, "neighbours_Å": "H 1.76, H 1.94, H 2.03, C 2.24, H 2.24, Si 2.49", "cell's_moment_μB": 2.0, "guest's_Hirshfeld_moment_μB": 1.42, "highest_filled_level": {"over_the_film's_valence_edge_eV": 0.15, "share_on_the_guest": 0.5}, "lowest_empty_level": {"over_the_film's_valence_edge_eV": 1.43, "share_on_the_guest": 0.43}}, "cell 3": {"from_its_crystal_eV": 2.87, "charge_correction_in_that_eV": 0.29, "film's_bonds_changed": {"broken": {"Si–C": 1}}, "neighbours_Å": "H 1.94, H 2.09, C 2.23, H 2.32, Si 2.41, C 2.52, Si 2.54", "cell's_moment_μB": 2.0, "guest's_Hirshfeld_moment_μB": 1.3, "highest_filled_level": {"over_the_film's_valence_edge_eV": -0.07, "share_on_the_guest": 0.44}, "lowest_empty_level": {"over_the_film's_valence_edge_eV": 1.11, "share_on_the_guest": 0.37}}}}, "+2": {"mean_from_its_crystal_eV": {"r²SCAN": 4.41, "r²SCAN+rVV10": 4.29, "PBEsol": 4.25}, "mean_from_the_free_atom_eV": {"r²SCAN": -2.01, "r²SCAN+rVV10": -2.47, "PBEsol": -3.46, "HSE06": -1.86, "DD-PBE0": -1.87}, "r²SCAN_lowest_sites": {"cell 1": {"from_its_crystal_eV": 4.54, "charge_correction_in_that_eV": 1.04, "film's_bonds_changed": {"broken": {"C–H": 1}}, "cell's_moment_μB": 1.0, "guest's_Hirshfeld_moment_μB": 0.69, "lowest_empty_level": {"over_the_film's_valence_edge_eV": 0.11, "share_on_the_guest": 0.38}, "atoms_within_3.6_Å_of_the_guest_xyz": "H 0.99 0.20 1.44; H 1.76 -0.27 -0.71; H 1.01 1.81 0.20; C 0.05 -2.11 0.26; C -1.62 1.63 -0.65; Si 1.29 0.14 -2.18; H -1.43 2.11 0.32; Si -2.59 -0.04 -0.56; C -2.27 -0.85 1.19; Si -0.44 2.11 -2.00; Si -0.97 -2.28 1.79; Si -1.30 -2.59 -0.99; C -2.04 -1.10 -2.02; H 3.20 0.66 0.55; H 0.82 -1.37 3.09; Si 1.06 3.33 -0.14; C 0.55 -1.19 -3.30; Si 1.55 -3.23 0.10"}, "cell 2": {"from_its_crystal_eV": 4.21, "charge_correction_in_that_eV": 1.08, "film's_bonds_changed": {"broken": {"Si–C": 1, "Si–H": 1}, "made": {"Si–H": 1}}, "neighbours_Å": "H 1.75, H 1.91, H 2.02, C 2.12, H 2.25, Si 2.57", "cell's_moment_μB": 1.0, "guest's_Hirshfeld_moment_μB": 0.79, "lowest_empty_level": {"over_the_film's_valence_edge_eV": -0.15, "share_on_the_guest": 0.48}, "atoms_within_3.6_Å_of_the_guest_xyz": "H -0.58 1.11 1.22; H -0.92 1.57 -0.60; H -0.67 -0.83 1.71; C 1.16 0.43 -1.72; H 0.96 -1.91 -0.71; C 1.09 -2.28 0.32; Si 2.05 1.19 0.98; Si -0.01 1.95 -1.84; Si -0.47 -2.35 1.48; H -1.11 -2.12 -1.60; H -0.08 0.10 3.16; Si 0.59 -0.87 -2.99; C -1.07 -1.68 -2.60; H -2.82 1.35 1.04; H -2.71 -1.87 0.50; H 1.59 1.66 2.53; H -1.97 -1.08 -2.73; Si 3.00 -1.75 0.69"}, "cell 3": {"from_its_crystal_eV": 4.46, "charge_correction_in_that_eV": 1.08, "film's_bonds_changed": {"broken": {"Si–C": 1}}, "neighbours_Å": "H 1.96, H 2.12, C 2.16, H 2.24, C 2.40, Si 2.42, Si 2.56", "cell's_moment_μB": 1.0, "guest's_Hirshfeld_moment_μB": 0.7, "lowest_empty_level": {"over_the_film's_valence_edge_eV": -0.3, "share_on_the_guest": 0.43}, "atoms_within_3.6_Å_of_the_guest_xyz": "H 0.91 -1.13 1.32; H -1.12 -1.60 0.83; C 0.19 1.30 1.72; H 0.02 -0.17 -2.23; C -1.09 2.10 -0.38; Si 2.33 0.08 -0.64; Si 0.97 2.25 -0.75; Si 0.70 -0.23 2.60; Si -1.69 1.57 1.52; H -2.36 -0.94 -1.16; C -0.63 0.53 -2.82; Si -2.06 1.40 -1.89; Si -1.97 -1.35 2.12; C -3.02 -0.08 -1.35; C -3.03 0.06 1.66; H 0.93 -3.29 -0.52; H 2.87 -0.12 -2.02"}}}, "+3": {"mean_from_its_crystal_eV": {"r²SCAN": 6.82, "r²SCAN+rVV10": 6.69, "PBEsol": 6.3}, "mean_from_the_free_atom_eV": {"r²SCAN": 0.4, "r²SCAN+rVV10": -0.07, "PBEsol": -1.4, "HSE06": 0.47, "DD-PBE0": 0.47}, "r²SCAN_lowest_sites": {"cell 1": {"from_its_crystal_eV": 7.13, "charge_correction_in_that_eV": 2.33, "film's_bonds_changed": {"broken": {"Si–C": 1}}, "neighbours_Å": "H 1.83, C 2.00, H 2.11, C 2.40, Si 2.44, Si 2.58, Si 2.60, C 2.63", "cell's_moment_μB": 0, "lowest_empty_level": {"over_the_film's_valence_edge_eV": -0.26, "share_on_the_guest": 0.32}}, "cell 2": {"from_its_crystal_eV": 6.5, "charge_correction_in_that_eV": 2.21, "film's_bonds_changed": {"broken": {"Si–C": 2, "Si–H": 2}, "made": {"Si–C": 1}}, "neighbours_Å": "H 1.74, H 1.74, C 2.00, H 2.04, H 2.31, C 2.45", "cell's_moment_μB": 0, "lowest_empty_level": {"over_the_film's_valence_edge_eV": -0.5, "share_on_the_guest": 0.37}, "atoms_within_3.6_Å_of_the_guest_xyz": "H 0.11 1.42 0.99; H -0.35 -1.52 0.77; C -1.91 0.52 -0.33; H 1.17 -1.44 -0.84; H 0.44 1.99 -1.10; C 2.35 0.61 0.36; Si -0.86 0.29 2.30; H 2.04 1.44 -0.29; H 2.00 0.76 1.39; Si 2.58 -1.16 -0.21; C -0.35 2.59 -1.59; Si -1.86 1.54 -1.93; Si -2.98 -1.08 -0.65; H 1.96 -1.59 2.04; Si -2.65 1.97 0.84; H -1.66 0.59 -3.04; C -1.69 1.95 2.51"}, "cell 3": {"from_its_crystal_eV": 6.81, "charge_correction_in_that_eV": 2.36, "film's_bonds_changed": {"broken": {"Si–C": 1}}, "neighbours_Å": "C 1.98, H 2.02, H 2.09, C 2.35, H 2.35, Si 2.45, Si 2.60, Si 2.62", "cell's_moment_μB": 0, "lowest_empty_level": {"over_the_film's_valence_edge_eV": -0.91, "share_on_the_guest": 0.42}, "atoms_within_3.6_Å_of_the_guest_xyz": "C 0.43 1.18 1.52; H 0.97 -1.31 1.20; H -1.02 -1.69 0.70; C -1.01 2.06 -0.51; H 0.10 -0.26 -2.33; Si 2.36 0.05 -0.66; Si 1.04 2.22 -0.88; Si -1.69 1.49 1.33; Si 0.83 -0.41 2.47; H -2.17 -1.01 -1.19; C -0.51 0.45 -2.95; Si -1.89 -1.44 1.99; Si -1.94 1.32 -2.04; C -2.84 -0.18 -1.45; C -2.95 -0.03 1.50; H 2.67 -0.44 -2.03; C -0.74 -0.80 3.35; H 1.04 -3.37 -0.67"}}}}, "doubts": ["Some of these results are doubtful; see the notes after them."], "notes_on_the_results": {"doubts": ["No lower charge than the stablest was tried.", "At charge +3 in cell 2, in PBEsol, a hole lies in the film, or in a new bond between its anions."]}, "run_times": ["the guest's starting places, by geometry alone, 3 runs: 13 to 16 s each on 4 vCPUs (AMD EPYC 9755).", "relaxations with a learned potential, and not DFT, 24 runs (145 atoms): 3 to 23 s each on one shared H100.", "relaxations at each charge, in r²SCAN at the searches' cutoff, in our DFT code, 3 runs (145 atoms): 171 to 213 s each on one H100.", "single points in r²SCAN, then r²SCAN+rVV10, then PBEsol, with the search for lower states, in our DFT code, 15 runs (144 to 145 atoms): 31 to 323 s each on 8 vCPUs (AMD EPYC, AMD EPYC 9755).", "single points in HSE06, then DD-PBE0, with the search for lower states, in our DFT code, 3 runs (144 atoms): 13 to 19 s each on one H200.", "single points in HSE06, then DD-PBE0, with the search for lower states, in our DFT code, 12 runs (145 atoms): 23 to 59 s each on one H100.", "relaxations of the film with the guest taken out, in r²SCAN at the searches' cutoff, in our DFT code, 3 runs (144 atoms): 371 to 393 s each on 4 vCPUs (AMD EPYC 9755).", "single points in r²SCAN, with the search for lower states, in our DFT code, 2 runs (144 atoms): 45 to 127 s each on 8 vCPUs (AMD EPYC 9755).", "the free atom in r²SCAN, in our DFT code (1 atoms): 62 s on 8 vCPUs (AMD EPYC).", "the free atom in r²SCAN+rVV10, in our DFT code (1 atoms): 88 s on 8 vCPUs (AMD EPYC).", "the free atom in PBEsol, in our DFT code (1 atoms): 135 s on 8 vCPUs (AMD EPYC).", "the free atom in HSE06, in our DFT code (1 atoms): 79 s on 8 vCPUs (AMD EPYC).", "the free atom in DD-PBE0, in our DFT code (1 atoms): 139 s on 8 vCPUs (AMD EPYC 9755).", "the guest's own crystal, relaxed in r²SCAN, in our DFT code (1 atoms): 11 s on 8 vCPUs (AMD EPYC).", "the guest's own crystal, relaxed in r²SCAN+rVV10, in our DFT code (1 atoms): 13 s on 8 vCPUs (AMD EPYC).", "the guest's own crystal, relaxed in PBEsol, in our DFT code (1 atoms): 10 s on 8 vCPUs (AMD EPYC)."]}